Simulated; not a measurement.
{"fragment": "NH", "formula": "HN", "face": "Mo₅Si₃(110)", "about": "Part of a network of reactions for the thermal atomic layer deposition of Mo5Si3 on itself. The slab was cut from the crystal at rev-vdW-DF2's lattice (a = 9.661, c = 4.905 Å), and is 6.8 Å thick, with its lowest 39% of atoms held and Si outermost. In rev-vdW-DF2 it had the lowest surface energy of 18 endings of 3 low-index faces that aren't polar, each in its smallest cell, at chemical potentials midway between those of the film's equilibria with its two neighbouring solids. In rev-vdW-DF2's tests of this slab with Cl, CO and an adatom, a finer k-mesh than the energies' moved an energy of adsorption by up to 0.01 eV (0.7%), a wider cell (where the site was the same) by 0.010 eV (0.5%), and more held layers by 0.11 eV (5.8%), where the percentages are of those energies' mean size.", "method": "Plane-wave PAW DFT. rev-vdW-DF2 made the structures and vibrations, from starts that learned potentials proposed, and r²SCAN+rVV10, optB88-vdW and RPBE are single points on those structures. optB88-vdW is close kin to rev-vdW-DF2, so their agreement shows little, and RPBE has no dispersion, so it binds large fragments too weakly. A star marks what is adsorbed. Each fragment is alone in its cell on a clean face, where a film that grows is crowded and rough. Energies are electronic, with no zero-point energy unless they say so. The slab is Mo30Si24, with its lowest 21 atoms held, in a cell of 1.01 nm² by 22.5 Å, with a dipole correction. Its k-mesh is 2×2 shifted for structures and 3×3 for energies, which are extrapolated from a Gaussian smearing of 0.2 eV. Each energy had a search for lower electronic states. rev-vdW-DF2's also tested for a magnet, and the other methods have spin only where it found one. Free molecules and solids were relaxed in rev-vdW-DF2 too, in cells and meshes of their own, and each method has one cutoff for them and the slab. Atoms count as bonded within 1.22 times the sum of their covalent radii plus 0.1 Å, and hollows of different stacking aren't told apart. Wavenumbers are with the slab held still, so by the reduced mass the stretch of a bond to one of its atoms is too low, by up to about half where that atom is much the lighter.", "search": "The learned potential PET-MAD relaxed 32 starts, which were made by docking it at random sites. It then tried 16 changes to the lowest. Another learned potential relaxed 48 more starts. DFT relaxed 3 of the proposed structures.", "known_errors": ["Against 9 binding energies of H, O and small molecules on Ru, Rh and Ir, derived from measurements, the mean absolute error was 0.33 eV (29% of the mean size) in rev-vdW-DF2, 0.49 (43%) in r²SCAN+rVV10, 0.33 (29%) in optB88-vdW and 0.29 (25%) in RPBE. In rev-vdW-DF2, all of them were too strong. RPBE's error is mostly that of NH₃ and two alkanes, which it binds too weakly or not at all. In rev-vdW-DF2, 7 differences between them of over 0.2 eV (0.61 on average) were 25% off, and 100% had the right sign. So rev-vdW-DF2 missed our pass mark (0.2 eV and 25%, with differences under 50% off and 85% right in sign). Trends between faces are barely tested. No measured case had a halogen, a precursor or a large ligand, or was on Mo or a compound.", "A random 75 early fragments were searched again, about three times as hard and from another seed. In rev-vdW-DF2 that found a state over 0.1 eV lower (3% of a mean formation energy) in 6 of them, by at most 0.8 eV. The larger ones among them had had about 50 to 65 starts on PET-MAD, where later ones have 112."], "formation_energy_eV": {"reaction": "NH3(g) → NH* + H2(g)", "rev-vdW-DF2": -0.91, "r²SCAN+rVV10": -0.91, "optB88-vdW": -0.94, "RPBE": -0.4, "range": "0.54 eV, 68% of their mean size (0.03 eV without RPBE)", "signs": "agree"}, "in_rev-vdW-DF2": {"bonded": "N to 2 Mo and 1 Si", "bonds_to_the_slab_Å": {"N1–Si(s)": [1.81], "N1–Mo(s)": [2.13, 2.13]}, "own_bonds_Å": {"N1–H2": 1.02}, "bader_charge_e": -1.18, "bader_charges_e": {"N1": -1.57, "H2": 0.39}, "work_function_eV": {"clean": 4.92, "with_it": 4.65}, "d_band_centre_of_the_bonded_atoms_when_clean_eV": -0.32, "largest_move_of_a_slab_atom_Å": 0.14, "wavenumbers_cm-1": "416 454 548 685 843 3396", "poses_and_their_eV_above_it_on_the_structures_mesh": [["N to 2 Mo and 1 Si", 0.0], ["N to 1 Mo and 2 Si", 0.42], ["N to 2 Mo", 0.5]], "structure_Å": "N1 0.00 0.00 0.22; H2 -0.05 0.04 1.24; Si(s) -1.08 1.00 -0.84; Mo(s) 1.76 0.28 -0.94; Mo(s) -0.15 -1.78 -0.94"}, "run_times": ["a search for a fragment's poses with the learned potential PET-MAD (56 atoms): 152 s on 16 vCPUs (Intel Xeon).", "relaxations with a learned potential, and not DFT (56 atoms): 4 s on one shared H100.", "rev-vdW-DF2 relaxation of a slab, 4 runs (54 to 56 atoms): 20 to 80 s each on 16 vCPUs (AMD EPYC, Intel Xeon).", "rev-vdW-DF2 single point on a slab, with a search for lower electronic states, 3 runs (54 to 56 atoms): 14 to 295 s each on 16 vCPUs (AMD EPYC, Intel Xeon).", "r²SCAN+rVV10 single point on a slab, with a search for lower electronic states, 2 runs (54 to 56 atoms): 105 to 107 s each on 16 vCPUs (Intel Xeon).", "optB88-vdW single point on a slab, with a search for lower electronic states, 2 runs (54 to 56 atoms): 19 to 38 s each on 16 vCPUs (AMD EPYC).", "RPBE single point on a slab, with a search for lower electronic states, 2 runs (54 to 56 atoms): 16 to 41 s each on 16 vCPUs (AMD EPYC, Intel Xeon).", "rev-vdW-DF2 force constants of an adsorbate by finite differences in the DFT code (56 atoms): 103 s on 16 vCPUs (AMD EPYC)."]}